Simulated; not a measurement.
{"formula": "La2Ni5C3", "space_group": "P4/mbm", "property": "surface energy and work function", "of": {"face": "(1 0 0)", "termination": "Ni, with La at 0.41 Å beneath it as cut"}, "method": {"name": "r²SCAN on a slab", "program": "dft", "known_error": "In our r²SCAN tests, work functions were 0.2 eV too low on average and up to 0.7 (37 faces of 16 crystals), and five elements' mean surface energies within 21% of measurement; compounds' are untested."}, "notes": ["The slab has no spin, so any moment that Ni would take up at the face is left out.", "The surface stress is rough: in our test on one face of a metal, it went from 0.8 to 1.9 N/m with the mesh and the thickness.", "The cut breaks 30.0 La–Ni (2.99 to 3.10 Å), 6.0 Ni–C (1.90 Å) and 6.0 Ni–Ni (2.48 Å) bonds per nm², for the two new faces together.", "The slab is bare and stoichiometric. A learned potential (PET-OMat) chose its cut and starting positions, from which r²SCAN relaxed it. A reconstruction may have been missed, and no other thickness was tried."], "values": {"surface_energy_J_per_m2": 1.9, "work_function_eV": 3.15, "tensile_surface_stress_averaged_over_directions_N_per_m": 2.0, "outer_atoms_move_out_from_slab_middle_A": {"Ni": -0.06}}, "structure": {"cell": {"a": 8.266, "c": 4.032}, "sites": [["La", "4g", 0.1627, 0.6627, 0], ["Ni", "2a", 0, 0, 0], ["Ni", "8j", 0.0749, 0.2127, 0.5], ["C", "2b", 0, 0, 0.5], ["C", "4h", 0.4419, 0.9419, 0.5]], "relaxed_in": "r²SCAN", "starting_structure": "a measured one from the Crystallography Open Database", "slab": {"atoms": 40, "thickness_A": 16.5, "surface_cell": {"a": 4.03, "b": 8.27, "gamma": 90.0}}}, "ground_state": {"method": "r²SCAN", "program": "dft", "energy_above_hull_meV_per_atom": 0, "magnetic_order": "none"}, "run_times": {"this_property": ["The learned potential PET-OMat, first guess at the structure, which DFT may not use (20 atoms): 10 s on 4 vCPUs (AMD EPYC).", "The learned potential PET-OMat, screening and relaxations of candidate slabs, 3 runs (at most 112 atoms): from 2.1 min (1 face) to 7.2 min (11 faces) on 16 vCPUs (AMD EPYC), summing to 13 min.", "r²SCAN relaxation in a fixed cell, 5 runs (cell with vacuum): from 62 s (60 atoms, 25 k-points, 6 steps) to 3.0 min (60 atoms, 25 k-points, 7 steps) on 16 vCPUs (AMD EPYC), summing to 7.8 min.", "r²SCAN single point, 8 runs: from 22 s (20 atoms, 833 k-points) to 2.3 min (60 atoms, 49 k-points, cell with vacuum) on 16 vCPUs (AMD EPYC), summing to 8.3 min.", "Together these used 7.7 vCPU-hours.", "These runs were for 5 cuts of its faces together."]}}